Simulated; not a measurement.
{"formula": "Na3BiO(OH)4·2H2O", "space_group": "P-1", "property": "Seebeck coefficient against doping and temperature", "of": {"carriers": "holes"}, "method": {"name": "Boltzmann equation at a constant relaxation time, on HSE06's bands with spin–orbit coupling, as our own script fitted them to its levels and r²SCAN's", "program": "The DFT code and BoltzTraP2 26.3.1", "known_error": "In our only tests with gaps over 1 eV in r²SCAN, on three oxides and TiCoSb, whose gaps reach 2.2 eV, it fell short of all 14 measured coefficients, typically by a third. Our checks add no k-points between the lines that a note describes, so a value can occasionally be off by several times what they show, above all where many bands cross near an edge, as in a supercell."}, "notes": ["Each mass is that of one parabolic band with as many holes and the same conductivity or Seebeck coefficient.", "The values without an axis are for grains of all orientations side by side. In so low a symmetry the axes are the conductivity's principal ones, which are found anew at each doping and temperature.", "While one sign of carrier conducts, the coefficient depends on how the relaxation time changes with energy, and not on its length. The second set of values has scattering in proportion to the density of states, which in doped crystals missed measurements by more, nearly always falling short, and sometimes had the wrong sign.", "Doping only moves the Fermi level in the static crystal's bands, which is crude at 10²¹ per cm³. Phonon drag and polarons are left out, and whether the crystal can be so doped or so heated isn't calculated.", "The remaining notes are on the crystal's structure and ground state.", "Without spin–orbit coupling, a wide gap in r²SCAN+rVV10 of an oxide of Bi is typically within about 10% of the measured edge of absorption.", "With spin–orbit coupling a gap in r²SCAN+rVV10 is usually too narrow, so it needn't be nearer the real one than the gap without."], "caution": "Some of these results are doubtful; see the notes after them.", "values": {"net_doping_per_cm3": [1e+18, 1e+19, 1e+20, 1e+21], "seebeck_coefficient_microvolt_per_K": {"300 K": [753, 554, 355, 151], "600 K": [804, 606, 407, 210], "900 K": [834, 636, 438, 239]}, "seebeck_coefficient_with_scattering_by_density_of_states_microvolt_per_K": {"300 K": [770, 572, 373, 174], "600 K": [859, 661, 463, 270], "900 K": [908, 710, 512, 314]}, "seebeck_coefficient_by_axis_microvolt_per_K": {"best conducting": {"300 K": [745, 546, 347, 140], "600 K": [794, 596, 398, 201], "900 K": [828, 630, 432, 235]}, "second": {"300 K": [793, 595, 396, 197], "600 K": [853, 655, 456, 254], "900 K": [869, 671, 472, 269]}, "third": {"300 K": [754, 555, 356, 156], "600 K": [777, 578, 380, 174], "900 K": [786, 588, 389, 183]}}, "conductivity_over_relaxation_time_1e18_per_ohm_m_s": {"300 K": [0.0021, 0.021, 0.21, 1.9], "600 K": [0.0016, 0.016, 0.16, 1.5], "900 K": [0.0015, 0.015, 0.15, 1.4]}, "conductivity_over_relaxation_time_by_axis_1e18_per_ohm_m_s": {"best conducting": {"300 K": [0.0046, 0.046, 0.46, 4.0], "600 K": [0.0033, 0.033, 0.33, 3.0], "900 K": [0.0029, 0.029, 0.29, 2.8]}, "second": {"300 K": [0.00085, 0.0085, 0.085, 0.86], "600 K": [0.00097, 0.0097, 0.097, 0.99], "900 K": [0.0011, 0.011, 0.11, 1.1]}, "third": {"300 K": [0.00076, 0.0076, 0.075, 0.67], "600 K": [0.00054, 0.0054, 0.054, 0.49], "900 K": [0.00041, 0.0041, 0.041, 0.37]}}, "fermi_level_below_the_valence_band_top_eV": {"300 K": [-0.19, -0.13, -0.07, 0.0], "600 K": [-0.4, -0.28, -0.16, -0.03], "900 K": [-0.63, -0.45, -0.27, -0.08]}, "conductivity_mass_in_electron_masses": {"300 K": [14, 14, 14, 15], "600 K": [18, 18, 18, 19], "900 K": [19, 19, 19, 20]}, "seebeck_mass_in_electron_masses": {"300 K": [7.4, 7.4, 7.3, 6.2], "600 K": [5.6, 5.5, 5.5, 5.2], "900 K": [4.7, 4.7, 4.7, 4.5]}, "highest_power_factor_over_relaxation_time_1e10_W_per_m_K2_s": {"300 K": 4.6, "600 K": 6.6, "900 K": 8.1}, "doping_at_that_power_factor_per_cm3": {"300 K": 6e+20, "600 K": 1e+21, "900 K": 1e+21}, "seebeck_coefficient_at_that_power_factor_microvolt_per_K": {"300 K": 193, "600 K": 210, "900 K": 239}, "gap_of_these_bands_eV": 5.06}, "structure": {"cell": {"a": 6.748, "b": 7.412, "c": 8.024, "alpha": 89.28, "beta": 92.54, "gamma": 64.21}, "sites": [["Na", "2i", 0.0502, 0.1243, 0.3705], ["Na", "2i", 0.2069, 0.3846, 0.633], ["Na", "2i", 0.3075, 0.6384, 0.3584], ["Bi", "2i", 0.4643, 0.8891, 0.6796], ["O", "2i", 0.0886, 0.1228, 0.6565], ["O", "2i", 0.1297, 0.1111, 0.084], ["O", "2i", 0.1808, 0.3794, 0.3502], ["O", "2i", 0.255, 0.701, 0.0655], ["O", "2i", 0.2569, 0.3805, 0.924], ["O", "2i", 0.3305, 0.6419, 0.6597], ["O", "2i", 0.431, 0.8774, 0.4218], ["H", "2i", 0.027, 0.8236, 0.9642], ["H", "2i", 0.0491, 0.1481, 0.7712], ["H", "2i", 0.1273, 0.4127, 0.2351], ["H", "2i", 0.1825, 0.9645, 0.0751], ["H", "2i", 0.2482, 0.496, 0.9931], ["H", "2i", 0.2218, 0.2873, 0.9894], ["H", "2i", 0.3224, 0.618, 0.7776], ["H", "2i", 0.404, 0.6838, 0.0514]], "relaxed_in": "r²SCAN+rVV10", "starting_structure": "a calculated one from the Materials Project"}, "ground_state": {"method": "r²SCAN+rVV10", "program": "dft", "energy_above_hull_meV_per_atom": 0, "magnetic_order": "none"}, "notes_on_the_results": {"notes": ["The holes are so heavy that they may hop rather than move in bands, which the calculation assumes.", "The bands are r²SCAN's, corrected by a fit to HSE06's own levels at 37 k-points. Near the edges the fit misses a point that is left out of it by about 1 meV, on average.", "The bands have a gap of 5.06 eV, against a gap of 4.28 eV in r²SCAN with spin–orbit coupling.", "Within 0.3 eV of their top, the valence bands have maxima at the zone-boundary point k = (0.5, 0, 0) (one valley) and at the zone-boundary point k = (0.5, 0, −0.5) (one valley, 0.10 eV lower). Here k is in the reciprocal axes of the conventional cell. Valleys with a barrier of under 15 meV between them count as one. Where two bands cross, the interpolation can make the crossing look like a valley.", "The sums count the calculated bands' states within 1.2 eV of the band edges, with BoltzTraP2's limit on the Fermi function's argument (fd._FD_XMAX) set to 60. For the second set, our script finds the mean squared velocity at each energy in bins of 0.005 meV, on up to eight randomly shifted k-meshes.", "BoltzTraP2 interpolated the bands from 507 k-points that symmetry leaves distinct, and misses further points near the edges by about 1 meV. The crystal's lattice planes lie up to 8.0 Å apart, so each k-point near a band edge was put on a line of 16 across the zone, at right angles to those planes. As a check, the sums were repeated with lines of half as many, and with a Fourier series that is smoother from one line to the next, each time with other random shifts. That changes the given tables of Seebeck coefficients and conductivities by 1% or less, with a coefficient's size taken as at least 86 μV/K and at most 500.", "The highest power factor is sought among the dopings of 10¹⁷ to 10²¹ per cm³ that give the coefficient the carriers' own sign, and leave the Fermi level within 0.5 eV of the gap. At 600 and 900 K it is still rising at one of those limits."]}, "run_times": {"this_property": ["r²SCAN single point, 2 runs (38 atoms): 7 s (36 k-points) and 20 s (120 k-points) on 16 vCPUs (AMD EPYC).", "r²SCAN single point with band energies, 3 runs (38 atoms, 36 k-points): from 8 s (bands at 15 k-points) to 18 s (bands at 132 k-points) on 16 vCPUs (AMD EPYC), summing to 37 s.", "r²SCAN+SOC single point with band energies, 5 runs (38 atoms, 36 k-points): from 15 s (bands at 7 k-points) to 58 s (bands at 78 k-points) on 16 vCPUs (AMD EPYC), summing to 2.8 min.", "Gaussian-process model of a hybrid's correction to the bands, 3 runs: 1 to 2 s each on 4 vCPUs (Intel Xeon), summing to 4 s.", "HSE06+SOC single point with band energies, 3 runs (38 atoms, 12 k-points, light settings): from 52 s to 2.3 min (both of those: bands at 9 k-points) on 32 vCPUs, summing to 4.3 min.", "r²SCAN+SOC single point with band energies, 5 runs (38 atoms, 36 k-points): from 54 s to 6.5 min (both of those: bands at 69 k-points) on 16 vCPUs (Intel Xeon), summing to 13 min.", "BoltzTraP2, band interpolation and Boltzmann transport, 3 runs (38 atoms, 10 bands): from 17 s (255 irreducible k-points) to 20 s (507 irreducible k-points) on 4 vCPUs (AMD EPYC), summing to 57 s.", "BoltzTraP2, band interpolation and search for valleys (38 atoms, 10 bands, 167 irreducible k-points): 4 s on 4 vCPUs (AMD EPYC).", "Together these used 6.9 vCPU-hours."]}}